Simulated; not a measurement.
{"material": "amorphous Si₆₈Ca₂₀B₁₂ oxynitride with 8% N", "nominal_atomic_percent": {"B": 4.49, "Ca": 7.48, "N": 5.01, "O": 57.58, "Si": 25.44}, "how_its_cells_were_made": "The learned potential PET-MAD-S 1.6 cooled 6 melts of about 101 atoms (starting temperature 4100 to 4500 K) at 110 to 120 K/ps, with its pressure corrected to DFT's, to 45% of their starting temperature, and then to 300 K in a few ps. VASP, in r²SCAN+rVV10 without spin, then relaxed each glass's atoms and volume at 0 K. Springs kept the hot anions from pairing. So fast a quench leaves more disorder than a real glass has, and the composition may really crystallise or unmix.", "cell": "Number 3 of 6. One cell's values scatter about the glass's.", "atoms_in_the_cell": {"B": 3, "Ca": 8, "N": 5, "O": 57, "Si": 26}, "structure": {"method": "A learned potential's quench, last relaxed in r²SCAN+rVV10 by our DFT code.", "cubic_cell_side_angstrom": 10.991, "positions_angstrom": {"B": [[10.12, 8.53, 1.71], [8.72, 6.79, 5.86], [8.51, 0.88, 2.93]], "Ca": [[1.2, 4.19, 2.05], [8.06, 7.46, 0.2], [5.1, 8.23, 7.62], [7.22, 9.08, 3.34], [3.04, 0.81, 7.67], [10.5, 5.44, 8.32], [3.08, 6.64, 9.88], [9.37, 3.95, 3.89]], "N": [[5.11, 8.92, 4.78], [0.36, 3.29, 7.16], [2.13, 0.41, 9.72], [2.15, 0.33, 1.2], [6.92, 1.17, 8.38]], "O": [[3.02, 7.11, 5.05], [0.63, 3.85, 4.34], [3.25, 10.35, 3.37], [6.45, 1.4, 0.06], [4.39, 2.05, 9.41], [9.35, 5.63, 10.24], [5.29, 7.92, 9.85], [7.12, 0.16, 5.92], [3.78, 7.55, 2.72], [1.1, 7.8, 6.57], [7.83, 1.8, 3.89], [9.21, 10.83, 3.72], [2.79, 9.82, 5.85], [9.85, 4.63, 1.76], [4.29, 9.98, 0.15], [2.99, 1.99, 3.26], [0.8, 7.01, 9.35], [8.92, 5.66, 5.28], [10.98, 9.43, 2.3], [3.36, 6.98, 7.66], [9.4, 1.65, 6.0], [7.12, 2.8, 6.24], [6.03, 4.31, 2.65], [7.51, 0.14, 2.09], [5.11, 3.57, 0.25], [4.34, 0.8, 5.21], [2.0, 8.82, 10.75], [1.03, 10.4, 7.31], [8.9, 7.11, 7.3], [8.91, 8.19, 2.17], [0.2, 2.06, 0.26], [2.54, 2.86, 0.21], [1.78, 5.24, 6.34], [6.53, 3.47, 9.01], [8.82, 3.07, 10.94], [2.15, 6.03, 1.07], [4.79, 5.96, 0.95], [0.84, 0.59, 3.54], [9.43, 1.73, 2.19], [4.76, 3.42, 4.73], [6.93, 9.86, 10.64], [9.62, 9.78, 7.17], [4.95, 10.49, 7.58], [0.21, 9.51, 4.91], [7.35, 5.17, 0.66], [8.28, 8.1, 5.38], [10.72, 9.52, 9.5], [2.56, 2.63, 5.83], [8.97, 0.48, 10.95], [10.48, 7.99, 0.48], [3.37, 4.56, 9.35], [5.33, 6.14, 4.42], [8.94, 3.21, 8.06], [3.5, 4.93, 2.99], [7.18, 9.28, 7.64], [10.29, 1.02, 8.41], [6.16, 8.33, 1.42]], "Si": [[3.67, 2.22, 4.72], [8.95, 4.63, 0.41], [4.93, 4.7, 3.77], [8.51, 8.68, 6.92], [7.44, 0.18, 0.45], [4.36, 7.51, 4.25], [7.41, 2.76, 7.85], [5.85, 4.74, 1.08], [3.79, 3.38, 10.26], [2.35, 6.72, 6.47], [5.55, 8.94, 0.08], [9.63, 1.83, 0.58], [0.52, 8.28, 10.24], [2.71, 10.3, 10.91], [10.11, 2.28, 7.37], [6.01, 2.0, 9.62], [4.0, 10.18, 4.8], [10.76, 10.36, 3.61], [10.67, 10.47, 8.22], [3.47, 6.2, 1.9], [6.49, 10.83, 7.42], [1.26, 3.75, 5.84], [2.31, 0.54, 2.82], [1.26, 9.33, 6.1], [7.86, 1.54, 5.47], [1.7, 1.45, 10.97]]}}, "density": {"method": "The volume that VASP's r²SCAN+rVV10 gave after the learned potential's quench.", "known_error": "It was 4% from the measured density (root mean square) in 45 oxide glasses and dense films.", "g_per_cm3": 2.58}, "thermal_conductivity": {"method": "Calculated by the harmonic theory of Allen and Feldman, in r²SCAN+rVV10 without spin, by our plane-wave PAW DFT code. That relaxed the cell's atoms again at its volume, to 0.003 eV/Å, and found its force constants by perturbation theory, at 500 eV and Γ. They were interpolated to 4×4×4 wavevectors, with the long-ranged forces of the Born charges. A mode's diffusivity sums its couplings to the others by the heat flux, and we gave that sum's delta function a Gaussian's standard deviation of 1.5 meV, which is four spacings of the lower half of the modes. The modes have Bose–Einstein statistics, and the structure is frozen at every temperature. Anharmonicity, the long free paths of sound waves, any electrons' heat and a film's interfaces are left out.", "known_error": "It usually reads low, and it failed its check on films. For about 55 bulk oxide glasses at room temperature, it gave a median 0.8 of the measured value, and 0.65 to 1.1 for eight in ten. About a quarter of those were measured as diffusivities, which we multiplied by our own heat capacities. For 19 oxide and nitride films the median was 0.8 too, but that range was 0.5 to 1.6, and it predicted the changes between one laboratory's films no better than assuming none. In–Zn and In–Ga–Zn oxides read 0.45 to 0.75, and no oxide of Hf or Zr could be checked. Other temperatures are nearly unchecked, and the cold values can be much lower still, as Si₃N₄'s was at 100 K.", "at_300_k_w_per_m_k": 0.783, "along_x_y_and_z_at_300_k_w_per_m_k": [0.885, 0.774, 0.689], "by_temperature_w_per_m_k": {"100 K": 0.413, "150 K": 0.558, "200 K": 0.657, "250 K": 0.728, "300 K": 0.783, "400 K": 0.859, "500 K": 0.907, "600 K": 0.939}}, "dielectric_response": {"method": "Perturbation theory in r²SCAN+rVV10 by our DFT code, on a shifted 2×2×2 mesh, with the ions' part from the harmonic modes at Γ. One soft mode can dominate that part in a cell.", "known_error": "These weren't themselves checked against measurements. In 356 oxide cells both constants were a median 2% above those of a method in VASP, whose static constant erred by about 25% against measured oxides. That one was 1.6 to 1.8 times too high for five of nine films with much La or Zr, and only 0.4 to 0.6 of the four highest measured constants, those of Nb₂O₅, SrTa₂O₆, LaLuO₃ and a bismuth borate.", "electronic_dielectric_constant": 2.54, "static_dielectric_constant": 6.23, "mean_born_charges_e": {"B": 2.18, "Ca": 2.38, "N": -1.98, "O": -1.7, "Si": 3.12}}, "run_times": ["r²SCAN+rVV10 relaxation, perturbation theory with a field and Allen–Feldman sums in our DFT code (99 atoms): 409 s on 16 vCPUs (AMD EPYC)."]}